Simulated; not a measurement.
{"series": "The ions of CoH(CO)ₙ, in the gas", "what_changes": "the number of CO ligands, n", "about": "These values are gathered from the members' own records, and the series may have further members that aren't given here. A pair of members is compared in the methods that have both. The methods disagree on it if two put it in opposite orders, each by more than any stated margin, and it's otherwise too close to tell if one is within that margin. Signs are counted likewise. A percentage is null where the mean size is within the margin. Agreement between methods doesn't show that they're right.", "quantities": [{"quantity": "the vertical ionisation energy, in eV", "methods_and_checks": ["Single points in PySCF, in a triple-zeta basis with diffuse functions (quadruple zeta for CCSD(T)), on ωB97X-D3(BJ) structures, with a shared spin–orbit shift and, unless the value is vertical, zero-point energy. A member may never have been made. The check that follows covers only the members that are marked as within it. On 24 measured vertical ionisation energies of transition metals' compounds (d⁰ and d¹⁰ halides and oxides, metallocenes and two carbonyls), ωB97M-V is off by a mean of 0.22 eV (2.3%), which passes the limit of 5% that was set beforehand, as do its trends."], "members": [{"member": "CoH", "note": "In the reference determinant of CCSD(T), CoH is a mixture of spins (⟨S²⟩ is 2.36, against 2.00 for a pure triplet), which makes CCSD(T) and B2GP-PLYP-D3(BJ) less sure. In B2GP-PLYP-D3(BJ), CoH slid away from the electronic state that it started in.", "ωB97M-V": 8.06, "PBE0-D3(BJ)": 7.95, "r²SCAN-D4": 8.18, "B2GP-PLYP-D3(BJ)": 7.49, "CCSD(T)": 7.9}, {"member": "CoH(CO)", "ωB97M-V": 8.71, "PBE0-D3(BJ)": 8.75, "r²SCAN-D4": 9.09, "B2GP-PLYP-D3(BJ)": 9.13, "CCSD(T)": 8.72}, {"member": "CoH(CO)2", "note": "In ωB97M-V, CoH(CO)2⁺ at the neutral's structure is a mixture of spins (⟨S²⟩ is 1.15, against 0.75 for a pure doublet), and no energy is corrected for that.", "ωB97M-V": 8.44, "PBE0-D3(BJ)": 8.6, "r²SCAN-D4": 8.76, "B2GP-PLYP-D3(BJ)": 8.64, "CCSD(T)": 8.57}, {"member": "CoH(CO)3", "note": "ωB97M-V is 0.47 eV from CCSD(T) for this value, so the main value is unsure. CCSD(T) is unsure, since its triples move it by 0.69 eV for this value. Its own record has more doubts.", "ωB97M-V": 7.49, "PBE0-D3(BJ)": 7.63, "r²SCAN-D4": 7.98, "B2GP-PLYP-D3(BJ)": 8.61, "CCSD(T)": 7.96}, {"member": "CoH(CO)4", "note": "The double hybrid lies 1.04 eV outside the other functionals' range for this value. Either side may be wrong, as where one determinant describes a species badly.", "ωB97M-V": 8.53, "PBE0-D3(BJ)": 8.71, "r²SCAN-D4": 9.06, "B2GP-PLYP-D3(BJ)": 10.1}], "agreement": {"margin": 0.05, "all methods": {"on_each_member's_sign": {"agree": 5, "disagree": 0}, "on_each_pair's_order": {"agree": 7, "disagree": 2, "too_close_to_tell": 1}}, "PBE0-D3(BJ) against ωB97M-V": {"on_each_member's_sign": {"agree": 5, "disagree": 0}, "on_each_pair's_order": {"agree": 9, "disagree": 0, "too_close_to_tell": 1}, "mean_difference": 0.082, "mean_absolute_difference_as_percent_of_the_mean_size": 1.5, "mean_absolute_difference_in_changes_between_members_as_percent_of_their_mean_size": 24.1}, "r²SCAN-D4 against ωB97M-V": {"on_each_member's_sign": {"agree": 5, "disagree": 0}, "on_each_pair's_order": {"agree": 9, "disagree": 0, "too_close_to_tell": 1}, "mean_difference": 0.368, "mean_absolute_difference_as_percent_of_the_mean_size": 4.5, "mean_absolute_difference_in_changes_between_members_as_percent_of_their_mean_size": 34.0}, "B2GP-PLYP-D3(BJ) against ωB97M-V": {"on_each_member's_sign": {"agree": 5, "disagree": 0}, "on_each_pair's_order": {"agree": 7, "disagree": 2, "too_close_to_tell": 1}, "mean_difference": 0.548, "mean_absolute_difference_as_percent_of_the_mean_size": 9.4, "mean_absolute_difference_in_changes_between_members_as_percent_of_their_mean_size": 178.7}, "CCSD(T) against ωB97M-V": {"on_each_member's_sign": {"agree": 4, "disagree": 0}, "on_each_pair's_order": {"agree": 5, "disagree": 1}, "mean_difference": 0.113, "mean_absolute_difference_as_percent_of_the_mean_size": 2.4, "mean_absolute_difference_in_changes_between_members_as_percent_of_their_mean_size": 49.8}}}, {"quantity": "the adiabatic ionisation energy, in eV", "methods_and_checks": ["Single points in PySCF, in a triple-zeta basis with diffuse functions (quadruple zeta for CCSD(T)), on ωB97X-D3(BJ) structures, with a shared spin–orbit shift and, unless the value is vertical, zero-point energy. A member may never have been made. Each ion has the lowest form that any start reached. Other isomers weren't searched for, and may lie lower. The check that follows covers only the members that are marked as within it. On 23 measured adiabatic ionisation energies of transition metals' compounds (small oxides, carbonyls, Cp compounds and three monofluorides), ωB97M-V is off by a mean of 0.22 eV (2.9%), which passes the limit of 5% that was set beforehand, as do its trends."], "members": [{"member": "CoH", "note": "In the reference determinant of CCSD(T), CoH is a mixture of spins (⟨S²⟩ is 2.36, against 2.00 for a pure triplet), which makes CCSD(T) and B2GP-PLYP-D3(BJ) less sure. In B2GP-PLYP-D3(BJ), CoH slid away from the electronic state that it started in.", "ωB97M-V": 8.07, "PBE0-D3(BJ)": 7.96, "r²SCAN-D4": 8.19, "B2GP-PLYP-D3(BJ)": 7.5, "CCSD(T)": 7.9}, {"member": "CoH(CO)", "note": "The methods disagree on the spin of CoH(CO)⁺: the doublet is lower in r²SCAN-D4, by up to 0.13 eV. The relaxed CoH(CO)⁺ is taken as the quartet in every method.", "ωB97M-V": 8.13, "PBE0-D3(BJ)": 8.27, "r²SCAN-D4": 8.7, "B2GP-PLYP-D3(BJ)": 8.66, "CCSD(T)": 8.27}, {"member": "CoH(CO)2", "note": "In the reference determinant of B2GP-PLYP-D3(BJ), CoH(CO)2⁺ is a mixture of spins (⟨S²⟩ is 0.93, against 0.75 for a pure doublet), which makes B2GP-PLYP-D3(BJ) less sure.", "ωB97M-V": 7.42, "PBE0-D3(BJ)": 7.61, "r²SCAN-D4": 7.79, "B2GP-PLYP-D3(BJ)": 7.65, "CCSD(T)": 7.39}, {"member": "CoH(CO)3", "note": "ωB97M-V is 0.64 eV from CCSD(T) for this value, so the main value is unsure. CCSD(T) is unsure, since its triples move it by 0.87 eV for this value. Its own record has more doubts.", "ωB97M-V": 7.19, "PBE0-D3(BJ)": 7.47, "r²SCAN-D4": 7.96, "B2GP-PLYP-D3(BJ)": 8.6, "CCSD(T)": 7.82}, {"member": "CoH(CO)4", "note": "ωB97M-V lies 0.32 eV outside the other functionals' range for this value, so the main value is unsure. In smaller compounds of transition metals where it did so, CCSD(T) usually lay towards the others. The double hybrid lies 1.14 eV outside the other functionals' range for this value. Either side may be wrong, as where one determinant describes a species badly.", "ωB97M-V": 7.66, "PBE0-D3(BJ)": 7.99, "r²SCAN-D4": 8.55, "B2GP-PLYP-D3(BJ)": 9.7}], "agreement": {"margin": 0.05, "all methods": {"on_each_member's_sign": {"agree": 5, "disagree": 0}, "on_each_pair's_order": {"agree": 5, "disagree": 5}}, "PBE0-D3(BJ) against ωB97M-V": {"on_each_member's_sign": {"agree": 5, "disagree": 0}, "on_each_pair's_order": {"agree": 9, "disagree": 0, "too_close_to_tell": 1}, "mean_difference": 0.166, "mean_absolute_difference_as_percent_of_the_mean_size": 2.7, "mean_absolute_difference_in_changes_between_members_as_percent_of_their_mean_size": 40.3}, "r²SCAN-D4 against ωB97M-V": {"on_each_member's_sign": {"agree": 5, "disagree": 0}, "on_each_pair's_order": {"agree": 8, "disagree": 2}, "mean_difference": 0.544, "mean_absolute_difference_as_percent_of_the_mean_size": 7.1, "mean_absolute_difference_in_changes_between_members_as_percent_of_their_mean_size": 76.7}, "B2GP-PLYP-D3(BJ) against ωB97M-V": {"on_each_member's_sign": {"agree": 5, "disagree": 0}, "on_each_pair's_order": {"agree": 5, "disagree": 5}, "mean_difference": 0.728, "mean_absolute_difference_as_percent_of_the_mean_size": 12.4, "mean_absolute_difference_in_changes_between_members_as_percent_of_their_mean_size": 253.0}, "CCSD(T) against ωB97M-V": {"on_each_member's_sign": {"agree": 4, "disagree": 0}, "on_each_pair's_order": {"agree": 5, "disagree": 1}, "mean_difference": 0.142, "mean_absolute_difference_as_percent_of_the_mean_size": 3.1, "mean_absolute_difference_in_changes_between_members_as_percent_of_their_mean_size": 74.1}}}, {"quantity": "the adiabatic electron affinity, in eV", "methods_and_checks": ["Single points in PySCF, in a triple-zeta basis with diffuse functions (quadruple zeta for CCSD(T)), on ωB97X-D3(BJ) structures, with a shared spin–orbit shift and, unless the value is vertical, zero-point energy. A member may never have been made. Each ion has the lowest form that any start reached. Other isomers weren't searched for, and may lie lower. The check that follows covers only the members that are marked as within it. On 36 measured adiabatic electron affinities of transition metals' compounds (mostly oxides and carbonyls, with only two halides), ωB97M-V is off by a mean of 0.20 eV (9.8%), which passes the limit of 12% that was set beforehand, as do its trends."], "members": [{"member": "CoH", "note": "The methods disagree on the spin of CoH⁻: the doublet is lower in B2GP-PLYP-D3(BJ), by up to 0.23 eV. The relaxed CoH⁻ is taken as the quartet in every method. In the reference determinant of CCSD(T), CoH is a mixture of spins (⟨S²⟩ is 2.36, against 2.00 for a pure triplet), which makes CCSD(T) and B2GP-PLYP-D3(BJ) less sure. Its own record has more doubts.", "ωB97M-V": 0.5, "PBE0-D3(BJ)": 0.64, "r²SCAN-D4": 0.76, "B2GP-PLYP-D3(BJ)": 0.7, "CCSD(T)": 0.64}, {"member": "CoH(CO)", "note": "The double hybrid lies 0.69 eV outside the other functionals' range for this value. Either side may be wrong, as where one determinant describes a species badly. In ωB97M-V, CoH(CO)⁻ is a mixture of spins (⟨S²⟩ is 1.04, against 0.75 for a pure doublet), and no energy is corrected for that.", "ωB97M-V": 1.0, "PBE0-D3(BJ)": 1.06, "r²SCAN-D4": 1.37, "B2GP-PLYP-D3(BJ)": 0.31, "CCSD(T)": 1.34}, {"member": "CoH(CO)2", "note": "The double hybrid lies 0.71 eV outside the other functionals' range for this value. Either side may be wrong, as where one determinant describes a species badly. In B2GP-PLYP-D3(BJ) the vertical affinity is above the adiabatic one, by up to 0.28 eV in electronic energy, which a method's own lowest structures and states couldn't give. These are single points on ωB97X-D3(BJ)'s, so at least one of the two values is poor there. Its own record has more doubts.", "ωB97M-V": 1.17, "PBE0-D3(BJ)": 1.34, "r²SCAN-D4": 1.73, "B2GP-PLYP-D3(BJ)": 0.46, "CCSD(T)": 1.49}, {"member": "CoH(CO)3", "note": "The double hybrid lies 0.87 eV outside the other functionals' range for this value. Either side may be wrong, as where one determinant describes a species badly. In the reference determinant of CCSD(T), CoH(CO)3⁻ is a mixture of spins (⟨S²⟩ is 1.02, against 0.75 for a pure doublet), which makes CCSD(T) and B2GP-PLYP-D3(BJ) less sure.", "ωB97M-V": 1.56, "PBE0-D3(BJ)": 1.76, "r²SCAN-D4": 2.13, "B2GP-PLYP-D3(BJ)": 0.69, "CCSD(T)": 1.66}, {"member": "CoH(CO)4", "note": "The double hybrid lies 1.03 eV outside the other functionals' range for this value. Either side may be wrong, as where one determinant describes a species badly. In the reference determinant of B2GP-PLYP-D3(BJ), CoH(CO)4⁻ is a mixture of spins (⟨S²⟩ is 1.33, against 0.75 for a pure doublet), which makes B2GP-PLYP-D3(BJ) less sure.", "ωB97M-V": 0.43, "PBE0-D3(BJ)": 0.68, "r²SCAN-D4": 0.88, "B2GP-PLYP-D3(BJ)": -0.6}], "agreement": {"margin": 0.05, "all methods": {"on_each_member's_sign": {"agree": 4, "disagree": 1}, "on_each_pair's_order": {"agree": 6, "disagree": 3, "too_close_to_tell": 1}}, "PBE0-D3(BJ) against ωB97M-V": {"on_each_member's_sign": {"agree": 5, "disagree": 0}, "on_each_pair's_order": {"agree": 9, "disagree": 0, "too_close_to_tell": 1}, "mean_difference": 0.164, "mean_absolute_difference_as_percent_of_the_mean_size": 17.6, "mean_absolute_difference_in_changes_between_members_as_percent_of_their_mean_size": 15.0}, "r²SCAN-D4 against ωB97M-V": {"on_each_member's_sign": {"agree": 5, "disagree": 0}, "on_each_pair's_order": {"agree": 9, "disagree": 1}, "mean_difference": 0.442, "mean_absolute_difference_as_percent_of_the_mean_size": 47.4, "mean_absolute_difference_in_changes_between_members_as_percent_of_their_mean_size": 27.6}, "B2GP-PLYP-D3(BJ) against ωB97M-V": {"on_each_member's_sign": {"agree": 4, "disagree": 1}, "on_each_pair's_order": {"agree": 7, "disagree": 2, "too_close_to_tell": 1}, "mean_difference": -0.62, "mean_absolute_difference_as_percent_of_the_mean_size": 75.1, "mean_absolute_difference_in_changes_between_members_as_percent_of_their_mean_size": 90.1}, "CCSD(T) against ωB97M-V": {"on_each_member's_sign": {"agree": 4, "disagree": 0}, "on_each_pair's_order": {"agree": 6, "disagree": 0}, "mean_difference": 0.225, "mean_absolute_difference_as_percent_of_the_mean_size": 21.3, "mean_absolute_difference_in_changes_between_members_as_percent_of_their_mean_size": 26.9}}}, {"quantity": "the peak of the total cross section for ionisation by electrons, in Å²", "methods_and_checks": ["The binary-encounter-Bethe (BEB) model, on PySCF's Hartree–Fock orbitals with its threshold moved to DFT's ionisation energy, or on G₀W₀'s levels from ωB97X-D3(BJ). Both have core potentials beyond Ne. On 1 measured peak cross section of a transition metal's compound, BEB on Hartree–Fock's levels is off by 0.30 Å² (2.0%), but that is too few to judge."], "members": [{"member": "CoH", "note": "Hartree–Fock settled in another electronic state than DFT's, so the sum on its levels is rougher than usual. In the reference determinant of CCSD(T), CoH is a mixture of spins (⟨S²⟩ is 2.36, against 2.00 for a pure triplet), which makes CCSD(T) and B2GP-PLYP-D3(BJ) less sure. Its own record has more doubts.", "BEB on Hartree–Fock's levels": 4.49, "BEB on G₀W₀'s levels": 5.0}, {"member": "CoH(CO)", "BEB on Hartree–Fock's levels": 6.55, "BEB on G₀W₀'s levels": 7.72}, {"member": "CoH(CO)2", "BEB on Hartree–Fock's levels": 8.41, "BEB on G₀W₀'s levels": 10.3}, {"member": "CoH(CO)3", "BEB on Hartree–Fock's levels": 11.2, "BEB on G₀W₀'s levels": 13.6}, {"member": "CoH(CO)4", "BEB on Hartree–Fock's levels": 13.4, "BEB on G₀W₀'s levels": 15.8}], "agreement": {"BEB on G₀W₀'s levels against BEB on Hartree–Fock's levels": {"on_each_member's_sign": {"agree": 5, "disagree": 0}, "on_each_pair's_order": {"agree": 10, "disagree": 0}, "mean_difference": 1.67, "mean_absolute_difference_as_percent_of_the_mean_size": 19.0, "mean_absolute_difference_in_changes_between_members_as_percent_of_their_mean_size": 22.3}}}, {"quantity": "the mean static electronic polarisability, in Å³", "methods_and_checks": ["ωB97M-V without its VV10 term, in PySCF, with all electrons in x2c-TZVPPall and diffuse functions. The polarisability is the electronic part alone, from the dipole in small static fields. The check that follows covers only the members that are marked as within it. On 16 measured polarisabilities (of hydrides, halides, three metallocenes and OsO4), ωB97M-V is off by a mean of 0.31 Å³ (3.6%), which passes the limit of 6% that was set beforehand, as do its trends."], "members": [{"member": "CoH", "note": "In the reference determinant of CCSD(T), CoH is a mixture of spins (⟨S²⟩ is 2.36, against 2.00 for a pure triplet), which makes CCSD(T) and B2GP-PLYP-D3(BJ) less sure. In B2GP-PLYP-D3(BJ), CoH slid away from the electronic state that it started in.", "ωB97M-V": 6.48}, {"member": "CoH(CO)", "ωB97M-V": 6.92}, {"member": "CoH(CO)2", "ωB97M-V": 9.35}, {"member": "CoH(CO)3", "ωB97M-V": 11.4}, {"member": "CoH(CO)4", "ωB97M-V": 13.0}]}]}